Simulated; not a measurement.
{"formula": "Ni2InS3", "space_group": "P-3m1", "property": "magnetic ground state among collinear orders", "method": {"name": "r²SCAN", "program": "dft", "known_error": "On metals of V to Ni other than oxides and halides in our tests, it told rightly whether a magnet has a net moment or is an antiferromagnet in 82 of 96, made strong magnets' net moments 14% too large on average, and gave moments to 13 of 22 that have no magnetic order. Its competing phases and elements may have used any of our builds. Put on one zero, their energies agreed within 0.13 meV per atom in nine of ten, but about one magnetic run in fifty ended in another state."}, "notes": ["The moments are spins alone, and a site's is that within a sphere whose radius is about 0.4 of its atom's shortest bond.", "A label such as Ni1 counts that element's sites, in the structure's order.", "Plain r²SCAN's moments in the antiferromagnetic metals that we tested were about right where the measured ones are large, but 1 to 2 μB too high where those are about 2 μB or less. Plain r²SCAN also gives moments, small or large, to many metals that have no magnetic order.", "Without a U, r²SCAN can turn an insulating sulfide or selenide with moments into a metal, as r²SCAN did GaV₄S₈ in our tests, though most such metals had no gap in HSE06 either."], "caution": "Some of these results are doubtful; see the notes after them.", "structure": {"cell": {"a": 6.809, "c": 5.052}, "sites": [["Ni", "1a", 0, 0, 0], ["Ni", "3e", 0.5, 0, 0], ["In", "2d", "1/3", "2/3", 0.3822], ["S", "6i", 0.1757, 0.8243, 0.7745]], "relaxed_in": "r²SCAN", "starting_structure": "a calculated one from the Alexandria database"}, "values": {"magnetic_order": "antiferromagnetic", "kind_of_order_is_decided_in_this_method": true, "net_moment_μB_per_formula_unit": 0.0, "site_moments_μB": {"Ni1": [1.23, -1.23], "S": [0.03, -0.03]}, "list_of_orders": [{"order": "the ground state's order (spins opposed in none of the Ni1–Ni1 pairs at 5.04 Å and 2/3 at 6.82 Å)", "energy_meV_per_magnetic_atom": -65}, {"order": "spins opposed in all of the Ni1–Ni1 pairs at 5.04 Å and 2/3 at 6.82 Å", "energy_meV_per_magnetic_atom": -63}, {"order": "spins opposed in all of the Ni1–Ni1 pairs at 5.04 Å and none at 6.82 Å", "energy_meV_per_magnetic_atom": -16.6}, {"order": "parallel spins", "energy_meV_per_magnetic_atom": 0}]}, "ground_state": {"method": "r²SCAN", "program": "dft", "energy_above_hull_meV_per_atom": 81}, "notes_on_the_results": {"notes": ["By their coarse meshes of k-points, the list's energies can be several meV off.", "Spins are parallel out to 5.05 Å, and opposed in 2/3 of the Ni1–Ni1 pairs at 6.81 Å and in 2/3 at 8.48 Å. The spins form alternating (100) layers, 5.9 Å apart.", "This is the lowest state found from 14 collinear starts. The list's distances and energies, per magnetic atom, are from rougher runs with fewer k-points, on the structure relaxed from parallel spins. With the two compared states relaxed and with the full k-points, this state lies 69 meV per magnetic atom below parallel spins. The list leaves out the state without moments, which lies at +264. The atoms that count as magnetic here are 1/4 of the Ni.", "By our own fit to the orders' energies, the couplings compete. So a non-collinear order, which this search leaves out, is likely to be lower.", "In its magnetic order, a distortion strains the crystal by up to 0.2%, which is averaged out in the structure that is given."]}}